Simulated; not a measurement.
{"formula": "Sr5Ca2Mg", "space_group": "Pbam", "property": "electric field gradients and quadrupole couplings", "method": {"name": "r²SCAN", "program": "dft", "known_error": "In our tests on 74 crystals, 83 quadrupole couplings of various elements lay typically 10% from the measured ones, and within 25% four times in five, though small ones can be far off."}, "notes": ["The gradients are for atoms at rest. Vzz is the tensor's principal value of largest size. A coupling is the size of eQVzz/h, for the isotope's tabulated quadrupole moment Q (Stone, IAEA, INDC(NDS)-0833, 2021). A site's number counts its element's sites in the structure's order."], "caution": "Some of these results are doubtful; see the notes after them.", "structure": {"cell": {"a": 7.95, "b": 15.697, "c": 6.197}, "sites": [["Sr", "2a", 0, 0, 0], ["Sr", "4g", 0.081, 0.2686, 0], ["Sr", "4h", 0.1778, 0.6031, 0.5], ["Ca", "4h", 0.1736, 0.8639, 0.5], ["Mg", "2c", 0, 0.5, 0]], "relaxed_in": "r²SCAN", "starting_structure": "a calculated one from the Alexandria database"}, "values": {"sites": {"Sr1": {"Vzz_1e21_V_per_m2": -1.23, "asymmetry": 0.35, "isotope": "87Sr", "quadrupole_coupling_size_MHz": 9.11, "highest_NQR_line_MHz": 1.5}, "Sr2": {"Vzz_1e21_V_per_m2": 2.2, "asymmetry": 1.0, "isotope": "87Sr", "quadrupole_coupling_size_MHz": 16.2, "highest_NQR_line_MHz": 2.47}, "Sr3": {"Vzz_1e21_V_per_m2": 1.23, "asymmetry": 0.15, "isotope": "87Sr", "quadrupole_coupling_size_MHz": 9.04, "highest_NQR_line_MHz": 1.5}, "Ca": {"Vzz_1e21_V_per_m2": -0.55, "asymmetry": 0.14, "isotope": "43Ca", "quadrupole_coupling_size_MHz": 0.538, "highest_NQR_line_MHz": 0.115}, "Mg": {"Vzz_1e21_V_per_m2": -0.57, "asymmetry": 0.3, "Vzz_axis": "along c", "isotope": "25Mg", "quadrupole_coupling_size_MHz": 2.73, "highest_NQR_line_MHz": 0.806}}}, "ground_state": {"method": "r²SCAN", "program": "dft", "energy_above_hull_meV_per_atom": 68, "magnetic_order": "none"}, "notes_on_the_results": {"notes": ["At Sr1, Sr2, Sr3 and Ca, a coarser mesh of k-points may change the gradient by up to a quarter, or by 0.04 × 10²¹ V/m² where it is small.", "Where the asymmetry is near 1, Vzz's sign and axis say little."]}, "run_times": {"this_property": ["r²SCAN single point with electric field gradients, 2 runs (16 atoms): 21 s (120 k-points) and 25 s (252 k-points) on 16 vCPUs (Intel Xeon)."]}}